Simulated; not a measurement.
{"formula": "Lu2FeS4", "space_group": "Fd-3m", "property": "relaxed structure and formation energy", "method": {"name": "r²SCAN", "program": "dft", "known_error": "On compounds other than oxides and halides in our tests, it missed measured formation enthalpies by 0.06 eV per atom and volumes by 1.6% on average. Its competing phases and elements may have used any of our builds. Put on one zero, their energies agreed within 0.13 meV per atom in nine of ten, but about one magnetic run in fifty ended in another state."}, "notes": ["The hull is built from a list of measured and predicted phases of these elements, in the same method. Most of those were relaxed by a learned potential and then loosely by DFT, which in a few left the potential's cell as it was.", "In our tests the cohesive energies of 22 transition metals missed by 0.4 eV per atom on average, and a compound carries its elements' errors in proportion.", "Our list of phases has no other structure of this formula, so none was compared.", "Its gap is called direct or indirect in the zone of the magnetic cell, which is twice as large as the crystal's primitive cell and folds its bands.", "r²SCAN can choose the wrong magnetic order, or give one to a crystal that really has none."], "caution": "Some of these results are doubtful; see the notes after them.", "values": {"formation_energy_eV_per_atom": -1.769, "energy_above_hull_meV_per_atom": 49, "cohesive_energy_eV_per_atom": 5.36, "band_gap_eV": 0.42, "gap_is_direct": false, "least_direct_gap_eV": 0.55, "density_g_per_cm3": 5.64, "volume_Å3_per_atom": 22.48, "magnetic_order": "antiferromagnetic", "kind_of_order_is_decided_in_this_method": true, "net_moment_μB_per_formula_unit": 0.0, "dimensions_of_bonding": 3, "is_polar": false, "nearest_neighbours_Å": {"Fe–S": 2.39, "Lu–S": 2.67}, "neighbours": {"Lu": "6 S at 2.67 Å [LuS₆ octahedron]", "Fe": "4 S at 2.39 Å [FeS₄ tetrahedron]", "S": "1 Fe at 2.39 Å and 3 Lu at 2.67 Å"}, "shortest_distances_of_other_pairs_Å": {"Lu–Lu": 3.82}, "lowest_mixture_of_other_formulas": [{"formula": "Lu2S3", "space_group": "Fddd", "share_of_atoms": 0.714, "formation_energy_eV_per_atom": -2.325, "structure_is_by_analogy": true}, {"formula": "FeS", "space_group": "P4/nmm", "share_of_atoms": 0.286, "formation_energy_eV_per_atom": -0.55, "structure_is_from": "the Materials Project"}], "energy_above_that_mixture_meV_per_atom": 49}, "measured": ["Measured at an unlisted temperature: a = 10.807 Å (Comptes Rendus Hebdomadaires des Seances de l'Academie des Sciences 258, 2585, 1964; COD 1536488). The relaxed volume is 0.3% smaller. In the measured cell, the relaxed fractional coordinates put every atom within 0.03 Å of its measured place.", "Measured: volume 22.54 Å³/atom (diffraction)."], "structure": {"origin_choice": 2, "cell": {"a": 10.797}, "sites": [["Lu", "16c", 0, 0, 0], ["Fe", "8b", 0.375, 0.375, 0.375], ["S", "32e", 0.2474, 0.2474, 0.2474]], "relaxed_in": "r²SCAN", "before_relaxation": {"source": "a measured one from the Crystallography Open Database", "space_group": "Fd-3m", "origin_choice": 2, "cell": {"a": 10.807}, "sites": [["Lu", "16c", 0, 0, 0], ["Fe", "8b", 0.375, 0.375, 0.375], ["S", "32e", 0.249, 0.249, 0.249]]}}, "notes_on_the_results": {"notes": ["A learned potential took the relaxation's first steps, and DFT finished it. Its relaxation looked for no distortion of lower symmetry, except any that an order of spins or orbitals brings. A separate calculation of its harmonic phonons, in the same method, gave an imaginary mode. That may mean that the crystal would distort at 0 K, but in a metal or a magnet it can also be only an error of that calculation. These values are for the structure as given.", "Through its 6 S, Lu shares edges with 6 Lu, and corners with 6 Fe. Through its 4 S, Fe shares corners with 12 Lu.", "The formation energy is relative to hcp Lu (ferromagnetic in r²SCAN, unlike the real metal; the moments lower that metal by about 25 meV per Lu atom), ferromagnetic bcc Fe and orthorhombic S₈.", "The relaxed crystal is itself among the listed phases, one from the Materials Project, and the Materials Project or the COD lists a sample in its space group.", "In its magnetic order, a distortion strains the crystal by up to 0.6% and shifts atoms by up to 0.02 Å, which is averaged out in the structure that is given.", "Without a U, the gap in r²SCAN of a compound with moments on an open d shell can be several times too narrow."]}, "run_times": {"relaxation_and_ground_state": ["r²SCAN single point, 9 runs (14 atoms, spin-polarised): from 18 s (3×3×3 k-mesh) to 61 s (4×4×4 k-mesh, light settings) on 4 vCPUs (AMD EPYC), summing to 6.3 min.", "r²SCAN single point, 3 runs (spin-polarised): from 21 s (14 atoms, 7×7×7 k-mesh) to 33 s (28 atoms, 108 k-points, light settings) on 16 vCPUs (AMD EPYC), summing to 85 s.", "r²SCAN relaxation (14 atoms, 5×5×5 k-mesh, spin-polarised, 5 steps): 49 s on 16 vCPUs (AMD EPYC).", "r²SCAN single point, 5 runs (14 atoms, light settings): from 11 s (5×5×5 k-mesh) to 42 s (4×4×4 k-mesh, spin-polarised) on 4 vCPUs (AMD EPYC), summing to 2.3 min.", "r²SCAN single point, 5 runs (28 atoms, spin-polarised): from 30 s (72 k-points) to 48 s (108 k-points, light settings) on 16 vCPUs (AMD EPYC), summing to 2.8 min.", "r²SCAN relaxation, 9 runs (spin-polarised): from 13 s (14 atoms, 75 k-points, 5 steps) to 79 s (28 atoms, 72 k-points, 2 steps) on 16 vCPUs (AMD EPYC), summing to 4.6 min.", "r²SCAN single point with band energies, 3 runs (28 atoms, 72 k-points, spin-polarised): from 26 s (bands at 7 k-points) to 68 s (bands at 73 k-points) on 16 vCPUs (AMD EPYC), summing to 2.1 min.", "Together these used 3.7 vCPU-hours."]}}